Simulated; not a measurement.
{"formula": "GaSbO3", "space_group": "Cc", "property": "relaxed structure and formation energy", "method": {"name": "r²SCAN", "program": "dft", "known_error": "On oxides and halides in our tests, it missed measured formation enthalpies by 0.07 eV per atom and volumes by 1% on average. Its competing phases and elements may have used any of our builds. Put on one zero, their energies agreed within 0.13 meV per atom in nine of ten, but about one magnetic run in fifty ended in another state."}, "notes": ["A learned potential took the relaxation's first steps, and DFT finished it. No distortion of lower symmetry was looked for, except any that an order of spins or orbitals brings, so the crystal may be unstable against one.", "The values with spin–orbit coupling rest on a further run, with no atom moved. All the others leave it out.", "The hull is built from a list of measured and predicted phases of these elements, in the same method. Most of those were relaxed by a learned potential and then loosely by DFT, which in a few left the potential's cell as it was.", "A label such as O1 counts that element's sites, in the structure's order.", "The formation energy is relative to α-Ga, rhombohedral Sb and O₂ molecules.", "The gap in r²SCAN is typically 20 to 30% too narrow, by our tests."], "structure": {"cell": {"a": 10.311, "b": 5.577, "c": 5.549, "beta": 111.82}, "sites": [["Ga", "4a", 0, 0.1731, 0], ["Sb", "4a", 0.2072, 0.3154, 0.633], ["O", "4a", 0.0574, 0.085, 0.3465], ["O", "4a", 0.0766, 0.4371, 0.9093], ["O", "4a", 0.3078, 0.3545, 0.3731]], "relaxed_in": "r²SCAN", "before_relaxation": {"source": "a calculated one from the Alexandria database", "space_group": "Cc", "cell": {"a": 10.417, "b": 5.684, "c": 5.668, "beta": 111.19}, "sites": [["Ga", "4a", 0, 0.1658, 0], ["Sb", "4a", 0.2039, 0.3222, 0.6298], ["O", "4a", 0.0586, 0.0866, 0.3441], ["O", "4a", 0.0748, 0.4315, 0.9104], ["O", "4a", 0.3083, 0.3617, 0.376]]}}, "values": {"formation_energy_eV_per_atom": -1.681, "energy_above_hull_meV_per_atom": 67, "cohesive_energy_eV_per_atom": 4.46, "band_gap_eV": 2.69, "gap_is_direct": false, "least_direct_gap_eV": 2.74, "density_g_per_cm3": 5.37, "volume_Å3_per_atom": 14.81, "magnetic_order": "none", "formation_energy_with_spin_orbit_eV_per_atom": -1.673, "band_gap_with_spin_orbit_eV": 2.67, "least_direct_gap_with_spin_orbit_eV": 2.73, "dimensions_of_bonding": 3, "is_polar": true, "nearest_neighbours_Å": {"Ga–O": 1.83, "Sb–O": 2.0}, "neighbours": {"Ga": "4 O at 1.83 to 1.88 Å [GaO₄ tetrahedron, angles 104 to 120°]", "Sb": "5 O at 2.00 to 2.48 Å", "O1": "2 Ga at 1.86 and 1.88 Å (130° apart) and 1 Sb at 2.18 Å", "O2": "1 Ga at 1.83 Å and 2 Sb at 2.00 and 2.48 Å", "O3": "1 Ga at 1.85 Å and 2 Sb at 2.08 and 2.28 Å"}, "shortest_distances_of_other_pairs_Å": {"Ga–Sb": 3.36, "Ga–Ga": 3.38, "Sb–Sb": 3.45}, "lowest_mixture_of_other_formulas": [{"formula": "Ga4Sb2O9", "space_group": "Pbam", "share_of_atoms": 0.75, "formation_energy_eV_per_atom": -1.862, "structure_is_by_analogy": true}, {"formula": "Sb2O3", "space_group": "Fd-3m", "share_of_atoms": 0.25, "formation_energy_eV_per_atom": -1.406, "structure_is_from": "the Materials Project"}], "energy_above_that_mixture_meV_per_atom": 67}, "notes_on_the_results": {"notes": ["Through its 4 O, Ga shares corners with 2 Ga (Ga–O–Ga 130°) and 6 Sb. Through its 5 O, Sb shares edges with 2 Sb, and corners with 6 Ga.", "Another structure of this formula, one built by analogy with a form of BiGaO₃, in space group Pcca, lies 1 meV per atom below the crystal, which counts as a tie, and its volume is about 10% smaller.", "No moments survive from a start with parallel spins.", "The band gap is indirect, from a point near k = (1, 0.33, 0) to the zone-boundary point k = (1, 0, 0). The least direct gap lies at the zone-boundary point k = (1, 0, 0). Here k is in the reciprocal axes of the conventional cell."]}, "run_times": {"relaxation_and_ground_state": ["The learned potential PET-MAD, first guess at the structure, which DFT may not use (10 atoms): 11 s on 4 vCPUs (AMD EPYC).", "r²SCAN single point, 3 runs (10 atoms): from 7 s (48 k-points) to 20 s (280 k-points) on 4 vCPUs (AMD EPYC), summing to 41 s.", "r²SCAN relaxation (10 atoms, 60 k-points, 8 steps): 20 s on 4 vCPUs (AMD EPYC).", "r²SCAN single point with band energies, 2 runs (10 atoms, 60 k-points): 9 s (bands at 15 k-points) and 23 s (bands at 113 k-points) on 4 vCPUs (AMD EPYC).", "r²SCAN+SOC single point with band energies (10 atoms, 48 k-points, bands at 12 k-points): 9 s on 16 vCPUs (AMD EPYC).", "Together these used 9.3 vCPU-minutes."]}}